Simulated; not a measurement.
{"formula": "SrZn3Al", "space_group": "I4mm", "property": "Bader charges", "method": {"name": "r²SCAN, with Bader's analysis of the density", "program": "our DFT code", "known_error": "In our tests on over 100 crystals, our DFT code's and VASP's mean charges of an element differed by 0.01 e in the median, and by about 0.3 e at most, in perchlorates, where our DFT code's match a calculation with all the electrons."}, "notes": ["A Bader charge is not an oxidation state: in a salt it's usually smaller, and in an alloy it also counts how the atoms share the space.", "Our own script averages the atoms' charges, and gives any maximum of the density on a bond between two like atoms of a non-metal or metalloid to those atoms.", "Electrons between the atoms, as in an electride, count as an atom's unless the density has a maximum there."], "structure": {"cell": {"a": 4.389, "c": 10.667}, "sites": [["Sr", "2a", 0, 0, 0], ["Zn", "2a", 0, 0, 0.3814], ["Zn", "4b", 0, 0.5, 0.2537], ["Al", "2a", 0, 0, 0.6267]], "relaxed_in": "r²SCAN", "starting_structure": "a calculated one from the Alexandria database"}, "values": {"mean_charges_e": {"Sr": 1.36, "Zn": -0.58, "Al": 0.39}, "mean_basin_volumes_Å3": {"Sr": 19.4, "Zn": 21.7, "Al": 18.3}}, "ground_state": {"method": "r²SCAN", "program": "our DFT code", "energy_above_hull_meV_per_atom": 44, "magnetic_order": "none"}, "run_times": {"this_property": ["Our DFT code, r²SCAN single point with Bader charges (5 atoms, 864 k-points): 17 s on 4 vCPUs (AMD EPYC)."]}}